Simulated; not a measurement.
{"formula": "NbSiSb", "space_group": "P4/nmm", "property": "surface energy and work function", "of": {"face": "(1 0 1)", "termination": "Sb, with Si at 0.39 Å beneath it as cut"}, "method": {"name": "r²SCAN on a slab", "program": "dft", "known_error": "In our r²SCAN tests, work functions were 0.2 eV too low on average and up to 0.7 (37 faces of 16 crystals), and five elements' mean surface energies within 21% of measurement; compounds' are untested."}, "notes": ["The surface stress is rough: in our test on one face of a metal, it went from 0.8 to 1.9 N/m with the mesh and the thickness.", "The cut breaks 12.2 Nb–Sb (2.84 Å), 6.1 Nb–Si (2.68 Å), 6.1 Sb–Sb (3.22 Å) and 6.1 Si–Si (2.58 Å) bonds per nm², for the two new faces together.", "The slab is bare and stoichiometric. A learned potential (PET-OMat) chose its cut and starting positions, from which r²SCAN relaxed it. A reconstruction may have been missed, and no other thickness was tried.", "The values leave out spin–orbit coupling."], "values": {"surface_energy_J_per_m2": 1.65, "work_function_eV": 4.78, "tensile_surface_stress_averaged_over_directions_N_per_m": 1.8, "outer_atoms_move_out_from_slab_middle_A": {"Sb": 0.07}}, "structure": {"origin_choice": 2, "cell": {"a": 3.655, "c": 8.213}, "sites": [["Nb", "2c", 0.25, 0.25, 0.2391], ["Si", "2a", 0.75, 0.25, 0], ["Sb", "2c", 0.25, 0.25, 0.6165]], "relaxed_in": "r²SCAN", "starting_structure": "a calculated one from the Materials Cloud three-dimensional crystals database, as copied in the data set Massive Atomic Diversity", "slab": {"atoms": 30, "thickness_A": 16.7, "surface_cell": {"a": 3.66, "b": 8.99, "gamma": 90.0}}}, "ground_state": {"method": "r²SCAN", "program": "dft", "energy_above_hull_meV_per_atom": 0, "magnetic_order": "none"}, "run_times": {"this_property": ["The learned potential PET-OMat, first guess at the structure, which DFT may not use (6 atoms): 8 s on 4 vCPUs (AMD EPYC).", "The learned potential PET-OMat, screening and relaxations of candidate slabs, 3 runs (at most 112 atoms): from 32 s (1 face) to 87 s (12 faces) on 16 vCPUs, summing to 2.7 min.", "r²SCAN relaxation in a fixed cell, 4 runs (cell with vacuum): from 11 s (12 atoms, 100 k-points, 5 steps) to 99 s (48 atoms, 30 k-points, 5 steps) on 16 vCPUs (AMD EPYC), summing to 2.9 min.", "r²SCAN single point, 4 runs: from 16 s (6 atoms, 1,800 k-points) to 31 s (6 atoms, 2,100 k-points) on 4 vCPUs (AMD EPYC), summing to 93 s.", "r²SCAN single point, 4 runs: from 13 s (12 atoms, 1,080 k-points) to 2.1 min (48 atoms, 60 k-points, cell with vacuum) on 16 vCPUs (AMD EPYC), summing to 3.3 min.", "Together these used 2.5 vCPU-hours.", "These runs were for 4 cuts of its faces together."]}}